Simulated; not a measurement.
{"material": "amorphous SiO₂/largely crystalline HfO₂ with an oxide layer of 75% Pb and 25% Sr", "family": "dipole layers between amorphous silica and largely crystalline hafnia", "design": {"dopant": "Pb", "codopant": "Sr", "share": 25}, "added_cations_1e14_per_cm2": {"Pb": 5.44, "Sr": 1.81}, "method": "Learned potentials made this structure. NEP89 quenched the two films, and PET-MAD relaxed them, and then, with every mass set to 25 u, melted the middle of the stack at 5000 K, held it at 3200 K for 4.5 ps, cooled it to 1400 K in 9 ps and then to 100 K, and relaxed it. r²SCAN at 500 eV (PAW, Γ point, dipole correction) then relaxed it for up to 12 steps, towards 0.12 eV/Å. Atoms tagged 0 stayed where the potentials put them, and those tagged 2 moved as one body. The undoped stacks' and crystalline oxides' values were calculated beforehand in the DFT code, with the same PAW files. A threshold shift is the vacuum step of a blank, which is the same stack with a layer of HfO₂, less this stack's.", "check_against_measurements": "This method missed its check: for six elements, differences between mean shifts were 0.32 V off, where 0.25 was allowed and predicting no change gives 0.44. That supports a large change's direction, and not its size. The other quantities are unchecked. No measured shift was compared for Pb. Measured with Sr alone, in other stacks: the most negative of five caps of unknown dose (Kirsch et al., Applied Physics Letters, 2008), whose shifts were 0.25 to 0.6 V in size (Sivasubramani et al., VLSI Symposium 2007).", "limits": "There is no silicon channel, gate metal or fixed charge, and the layer was put at the interface by hand. The potentials have no explicit long-range electrostatics. PET-MAD's energies favour large dipoles more than r²SCAN's do, so it probably exaggerates differences between layers. The slab's free faces can set its gap. The melt's height is fixed by an assumed volume for each oxide, which the added thickness mostly repeats.", "note": "This is one small glass. Its step scatters from glass to glass by 0.6 to 1.2 V, depending on the layer, so only the mean of many is a prediction. A state's shares are as the DFT code divides it among the atoms, and another division would give other shares.", "zero_of_the_shifts": "The blank only adds HfO₂ to HfO₂, which should shift nothing, yet its vacuum step lies 0.26 ± 0.05 V from that of the stack with no layer, for an unknown cause. So the zero of these shifts is unsure by about that much, and those from the blank were mostly more negative than the measured ones.", "threshold_shift_of_all_cells_V": {"mean": -1.01, "standard_error": 0.082, "cells": 128, "mean_from_the_stack_with_no_layer": -0.745}, "r2SCAN": {"vacuum_step_hafnia_less_silica_eV": -0.511, "slab_gap_eV": 3.001, "highest_filled_state_shares": {"Si": 0.01, "O": 0.75, "Hf": 0.03, "Pb": 0.21, "Sr": 0.0}, "lowest_empty_state_shares": {"Si": 0.02, "O": 0.36, "Hf": 0.01, "Pb": 0.61, "Sr": 0.0}, "threshold_shift_V": -1.571, "largest_force_left_eV_per_angstrom": 0.059, "dopants": {"Pb": {"effective_coordination_number": 3.38, "oxygen_bond_angstrom": 2.311, "share_of_its_oxygens_on_Si": 0.5, "share_of_its_oxygens_on_Hf": 0.5}, "Sr": {"effective_coordination_number": 5.19, "oxygen_bond_angstrom": 2.531, "share_of_its_oxygens_on_Si": 0.8, "share_of_its_oxygens_on_Hf": 0.3}}, "Si_O_Si_bridges": 42, "oxygens_on_one_Si": 12, "O_O_bonds": 0}, "structure_from_the_learned_potentials": {"cell_angstrom": [10.5, 10.5, 29.0], "elements": "Si Si Si O O Si O Si O O O O O Si O Si O Si O O O Si O O Si O O O O O Si Si Si O Si Si O Si O O O O Si O Si O O O O O Si Si O O O Si Si O O O Si O O Si O O O O O O O O Hf O O O Hf O O O O O O O O O O O Hf Hf O O O O Hf O Hf Hf Hf Hf Hf O O O O Hf O Hf O Hf Hf O O O O Hf O O Hf O Hf Hf Hf O O Hf Hf O Hf Hf O O O O Hf O O O O O O O O O O O Pb O Sr Pb Pb Pb Sr O Pb Pb O O O O", "tags": "1000001001111010101000100000111111001100000110100011111111101111011010001222122122122221111112211121212112121222112111222112211122122121112212211111111111111111", "positions_angstrom": [[3.902, 6.237, 11.815], [4.351, 6.326, 8.659], [2.448, 8.462, 7.811], [2.838, 4.144, 5.971], [7.627, 9.33, 5.113], [5.653, 1.527, 7.56], [5.104, 0.808, 8.905], [7.677, 0.293, 5.807], [6.146, 0.677, 6.241], [8.702, 2.692, 12.853], [4.751, 9.754, 13.554], [3.86, 6.317, 10.195], [4.374, 9.626, 10.803], [7.079, 5.138, 5.913], [6.349, 1.3, 14.165], [1.261, 4.443, 6.22], [1.328, 3.953, 10.366], [0.442, 7.311, 6.161], [4.51, 0.609, 16.055], [1.574, 8.473, 6.427], [0.241, 3.421, 5.419], [9.214, 2.897, 5.736], [9.369, 4.206, 9.479], [8.537, 1.519, 5.076], [8.112, 7.9, 5.743], [5.745, 7.101, 8.501], [7.882, 7.853, 7.364], [10.353, 6.924, 7.612], [3.347, 7.751, 12.35], [0.336, 0.288, 11.218], [0.043, 7.653, 9.103], [9.387, 10.328, 10.564], [8.167, 4.86, 10.366], [0.341, 6.281, 9.926], [7.291, 6.694, 8.353], [4.309, 4.074, 6.649], [6.642, 9.477, 15.323], [5.504, 0.096, 14.849], [3.362, 9.729, 8.159], [4.557, 2.524, 6.961], [8.149, 4.062, 5.351], [8.451, 0.153, 7.225], [8.473, 1.536, 8.093], [9.597, 8.779, 9.877], [3.86, 10.492, 9.506], [7.405, 5.312, 7.505], [1.432, 8.476, 9.066], [3.285, 7.091, 7.725], [7.002, 2.208, 8.163], [9.685, 7.836, 5.309], [3.802, 9.328, 12.327], [1.638, 3.941, 11.948], [7.948, 6.414, 9.784], [2.803, 5.049, 12.254], [1.947, 2.339, 12.218], [9.247, 4.196, 13.012], [1.82, 0.891, 11.478], [9.046, 1.03, 9.516], [2.443, 10.242, 12.472], [4.376, 4.826, 8.084], [10.09, 2.717, 16.642], [6.918, 3.925, 10.53], [3.007, 9.624, 18.289], [0.385, 4.725, 9.314], [0.984, 4.418, 7.84], [2.675, 0.937, 10.097], [5.295, 6.03, 12.521], [9.368, 2.627, 7.333], [8.784, 5.271, 11.829], [7.318, 6.586, 5.178], [1.026, 5.926, 5.583], [5.529, 4.662, 5.723], [1.583, 9.648, 19.824], [3.912, 6.161, 22.101], [6.4, 0.914, 23.86], [3.913, 9.66, 22.103], [6.704, 2.761, 19.83], [6.442, 6.161, 21.903], [1.195, 6.157, 21.924], [9.068, 1.406, 16.575], [6.399, 4.412, 23.858], [3.6, 0.907, 23.921], [9.424, 8.398, 13.85], [8.84, 7.909, 23.924], [1.154, 4.407, 23.88], [6.4, 7.917, 23.853], [9.169, 2.654, 22.109], [2.61, 0.998, 19.861], [6.733, 9.625, 19.776], [4.064, 7.865, 18.569], [5.858, 6.501, 18.164], [8.156, 9.561, 18.204], [9.218, 4.083, 16.707], [6.442, 9.668, 21.899], [2.451, 6.158, 23.504], [7.883, 7.736, 19.887], [1.484, 6.024, 19.764], [4.16, 0.804, 18.369], [10.287, 0.906, 22.404], [9.408, 0.658, 18.496], [7.692, 9.659, 23.488], [2.548, 7.841, 20.016], [1.196, 9.659, 21.923], [5.268, 4.46, 20.184], [6.346, 6.423, 15.302], [2.451, 2.656, 23.503], [5.574, 9.495, 18.178], [10.284, 4.406, 22.406], [4.347, 4.408, 16.339], [7.692, 6.158, 23.491], [2.451, 9.658, 23.504], [9.169, 9.657, 22.107], [0.067, 7.94, 20.332], [7.777, 4.38, 19.513], [6.444, 2.657, 21.901], [1.34, 2.664, 19.811], [5.538, 2.616, 18.248], [5.314, 7.963, 20.276], [7.692, 2.655, 23.49], [3.6, 7.908, 23.92], [5.031, 4.41, 22.384], [4.086, 4.221, 18.336], [9.467, 7.939, 18.61], [1.196, 2.652, 21.922], [3.915, 2.659, 22.105], [6.763, 6.046, 19.858], [6.519, 7.922, 16.641], [3.108, 6.073, 18.287], [5.03, 7.912, 22.382], [5.032, 0.91, 22.384], [8.474, 7.187, 16.932], [1.155, 7.909, 23.881], [8.838, 4.405, 23.922], [0.391, 4.328, 12.914], [10.285, 7.908, 22.406], [0.192, 4.387, 20.337], [0.213, 9.586, 18.278], [0.046, 0.848, 20.257], [1.156, 0.91, 23.881], [8.842, 0.905, 23.922], [3.003, 2.492, 17.802], [9.17, 6.158, 22.112], [3.598, 4.41, 23.919], [4.45, 7.902, 16.518], [8.301, 10.306, 11.721], [0.264, 6.405, 18.219], [4.015, 6.266, 15.128], [0.734, 2.682, 15.544], [8.666, 0.315, 14.257], [3.05, 2.544, 15.456], [6.82, 1.939, 11.722], [0.418, 7.969, 12.518], [7.372, 7.008, 13.19], [2.61, 4.202, 19.775], [10.194, 5.98, 15.981], [7.03, 4.14, 15.743], [7.844, 1.08, 19.704], [0.141, 2.394, 18.179], [8.626, 5.004, 14.267], [5.305, 0.782, 20.159]]}, "structure_after_r2SCAN": {"cell_angstrom": [10.5, 10.5, 29.0], "elements": "Si Si Si O O Si O Si O O O O O Si O Si O Si O O O Si O O Si O O O O O Si Si Si O Si Si O Si O O O O Si O Si O O O O O Si Si O O O Si Si O O O Si O O Si O O O O O O O O Hf O O O Hf O O O O O O O O O O O Hf Hf O O O O Hf O Hf Hf Hf Hf Hf O O O O Hf O Hf O Hf Hf O O O O Hf O O Hf O Hf Hf Hf O O Hf Hf O Hf Hf O O O O Hf O O O O O O O O O O O Pb O Sr Pb Pb Pb Sr O Pb Pb O O O O", "tags": "1000001001111010101000100000111111001100000110100011111111101111011010001222122122122221111112211121212112121222112111222112211122122121112212211111111111111111", "positions_angstrom": [[3.893, 6.144, 11.778], [4.351, 6.326, 8.659], [2.448, 8.462, 7.811], [2.838, 4.144, 5.971], [7.627, 9.33, 5.113], [5.653, 1.527, 7.56], [5.137, 0.765, 8.897], [7.677, 0.293, 5.807], [6.146, 0.677, 6.241], [8.741, 2.58, 12.797], [4.868, 9.356, 13.471], [3.835, 6.264, 10.167], [4.406, 9.487, 10.754], [7.079, 5.138, 5.913], [6.539, 0.836, 14.053], [1.261, 4.443, 6.22], [1.35, 3.875, 10.314], [0.442, 7.311, 6.161], [4.852, 0.024, 16.008], [1.574, 8.473, 6.427], [0.241, 3.421, 5.419], [9.214, 2.897, 5.736], [9.37, 4.175, 9.467], [8.537, 1.519, 5.076], [8.112, 7.9, 5.743], [5.745, 7.101, 8.501], [7.882, 7.853, 7.364], [10.353, 6.924, 7.612], [3.233, 7.622, 12.27], [0.371, 0.241, 11.212], [0.06, 7.631, 9.107], [9.435, 10.292, 10.521], [8.148, 4.799, 10.357], [0.345, 6.246, 9.926], [7.291, 6.694, 8.353], [4.309, 4.074, 6.649], [6.911, 8.952, 15.078], [5.761, -0.406, 14.718], [3.362, 9.729, 8.159], [4.557, 2.524, 6.961], [8.149, 4.062, 5.351], [8.451, 0.153, 7.225], [8.473, 1.536, 8.093], [9.603, 8.766, 9.807], [3.907, 10.433, 9.507], [7.405, 5.312, 7.505], [1.46, 8.431, 9.083], [3.285, 7.091, 7.725], [7.002, 2.208, 8.163], [9.685, 7.836, 5.309], [3.816, 9.154, 12.27], [1.703, 3.805, 11.884], [7.936, 6.37, 9.787], [2.866, 4.901, 12.201], [2.03, 2.237, 12.184], [9.294, 4.067, 12.971], [1.87, 0.777, 11.48], [9.11, 1.024, 9.484], [2.555, 10.175, 12.475], [4.376, 4.826, 8.084], [10.636, 2.158, 16.45], [6.914, 3.864, 10.522], [3.449, 9.003, 18.164], [0.385, 4.688, 9.315], [0.984, 4.418, 7.84], [2.726, 0.858, 10.104], [5.292, 6.017, 12.468], [9.368, 2.627, 7.333], [8.801, 5.178, 11.827], [7.318, 6.586, 5.178], [1.026, 5.926, 5.583], [5.529, 4.662, 5.723], [2.006, 9.026, 19.639], [4.389, 5.506, 21.909], [6.876, 0.26, 23.668], [4.389, 9.006, 21.91], [7.149, 2.136, 19.63], [6.918, 5.507, 21.711], [1.671, 5.502, 21.732], [9.587, 0.871, 16.352], [6.875, 3.758, 23.665], [4.077, 0.253, 23.729], [9.503, 8.232, 13.533], [9.316, 7.254, 23.731], [1.63, 3.753, 23.688], [6.876, 7.263, 23.661], [9.645, 2.0, 21.916], [3.066, 0.365, 19.725], [7.212, 9.027, 19.594], [4.474, 7.238, 18.454], [6.278, 5.825, 17.95], [8.592, 8.941, 17.95], [9.845, 3.56, 16.509], [6.918, 9.014, 21.707], [2.928, 5.504, 23.312], [8.326, 7.122, 19.682], [1.902, 5.402, 19.586], [4.568, 0.212, 18.221], [10.763, 0.251, 22.211], [9.88, 0.051, 18.252], [8.169, 9.005, 23.296], [2.974, 7.219, 19.88], [1.672, 9.005, 21.73], [5.737, 3.831, 20.005], [6.593, 6.076, 15.112], [2.927, 2.002, 23.311], [6.031, 8.854, 18.023], [10.76, 3.751, 22.214], [4.714, 3.874, 16.188], [8.168, 5.504, 23.298], [2.927, 9.004, 23.312], [9.645, 9.002, 21.914], [0.49, 7.292, 20.12], [8.198, 3.759, 19.235], [6.92, 2.003, 21.708], [1.829, 2.046, 19.618], [5.943, 1.996, 18.083], [5.784, 7.295, 20.088], [8.168, 2.001, 23.297], [4.076, 7.254, 23.728], [5.507, 3.756, 22.192], [4.509, 3.623, 18.196], [9.895, 7.318, 18.399], [1.673, 1.998, 21.729], [4.391, 2.005, 21.912], [7.204, 5.43, 19.661], [6.902, 7.482, 16.516], [3.51, 5.46, 18.136], [5.506, 7.258, 22.19], [5.508, 0.256, 22.191], [8.804, 6.483, 16.795], [1.632, 7.255, 23.688], [9.314, 3.751, 23.729], [0.444, 4.197, 12.829], [10.761, 7.254, 22.214], [0.64, 3.749, 20.126], [0.65, 8.955, 18.061], [0.494, 0.202, 20.038], [1.632, 0.255, 23.688], [9.318, 0.25, 23.73], [3.408, 1.915, 17.698], [9.646, 5.503, 21.919], [4.075, 3.755, 23.726], [4.824, 7.379, 16.436], [8.285, 10.285, 11.615], [0.711, 5.814, 18.0], [4.293, 5.797, 15.04], [1.292, 2.155, 15.365], [8.906, 0.062, 14.055], [3.562, 2.022, 15.267], [6.854, 1.786, 11.741], [0.516, 7.145, 12.707], [7.386, 7.023, 13.056], [3.077, 3.606, 19.666], [10.704, 5.419, 15.792], [7.464, 4.116, 16.032], [8.302, 0.465, 19.446], [0.63, 1.771, 17.986], [8.888, 4.864, 14.296], [5.784, 0.144, 19.974]]}, "run_times": ["melt and quench of 2 cells with the learned potential PET-MAD, 64 runs (160 atoms): 2,044 to 4,398 s each on 4 vCPUs (AMD EPYC, Intel Xeon).", "r²SCAN relaxation, 128 runs (160 atoms): 132 to 1,260 s each on 16 vCPUs (AMD EPYC, Intel Xeon).", "HSE06 single point, 4 runs (160 atoms): 402 to 963 s each on 16 vCPUs (AMD EPYC, Intel Xeon)."]}